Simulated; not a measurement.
{"formula": "MgMn2O4", "space_group": "P2_1", "property": "magnetic ground state among collinear orders", "method": {"name": "r²SCAN+U (U = 1.7 eV on Mn)", "program": "dft", "known_error": "On oxides and halides with a U in our tests, it told rightly whether a magnet has a net moment or is an antiferromagnet in 158 of 184, missed measured ordered moments by 0.3 μB on average, and gave an order to 10 of 11 that really have none. Its competing phases and elements may have used any of our builds. Put on one zero, their energies agreed within 0.13 meV per atom in nine of ten, but about one magnetic run in fifty ended in another state."}, "notes": ["The moments are spins alone, and a site's is that within a sphere whose radius is about 0.4 of its atom's shortest bond.", "A label such as Mn1 counts that element's sites, in the structure's order.", "In our tests on oxides, the gap in r²SCAN with a U missed measured ones by 0.5 eV on average, and was about as often too wide as too narrow."], "caution": "Some of these results are doubtful; see the notes after them.", "structure": {"cell": {"a": 3.041, "b": 9.287, "c": 5.068, "beta": 102.85}, "sites": [["Mg", "2a", 0.0197, 0, 0.1953], ["Mn", "2a", 0.2666, 0.155, 0.7317], ["Mn", "2a", 0.452, 0.7973, 0.722], ["O", "2a", 0.0115, 0.2159, 0.0234], ["O", "2a", 0.0838, 0.3373, 0.5509], ["O", "2a", 0.4267, 0.608, 0.5539], ["O", "2a", 0.4304, 0.9744, 0.9183]], "relaxed_in": "r²SCAN+U (U = 1.7 eV on Mn)", "starting_structure": "a calculated one from the Alexandria database"}, "values": {"magnetic_order": "antiferromagnetic", "kind_of_order_is_decided_in_this_method": true, "net_moment_μB_per_formula_unit": 0.0, "site_moments_μB": {"Mn1": [3.35, -3.35], "Mn2": [3.35, -3.35], "O2": [0.09, -0.09]}, "list_of_orders": [{"order": "the ground state's order (spins opposed in all of the Mn1–Mn2 pairs at 2.96 Å, all at 3.04 Å, none at 3.36 Å, none at 4.10 Å and all at 4.12 Å)", "energy_meV_per_magnetic_atom": -7.2}, {"order": "spins opposed in all of the Mn1–Mn2 pairs at 2.96 Å, all at 3.04 Å, all at 3.36 Å, none at 4.10 Å and none at 4.12 Å", "energy_meV_per_magnetic_atom": -4.7}, {"order": "spins opposed in none of the Mn1–Mn2 pairs at 2.96 Å, all at 3.04 Å, none at 3.36 Å, none at 4.10 Å and all at 4.12 Å", "energy_meV_per_magnetic_atom": -3.8}, {"order": "spins opposed in none of the Mn1–Mn2 pairs at 2.96 Å, all at 3.04 Å, all at 3.36 Å, none at 4.10 Å and none at 4.12 Å", "energy_meV_per_magnetic_atom": -1.2}, {"order": "parallel spins", "energy_meV_per_magnetic_atom": 0}, {"order": "spins opposed in all of the Mn1–Mn2 pairs at 2.96 Å, none at 3.04 Å, none at 3.36 Å, all at 4.10 Å and all at 4.12 Å", "energy_meV_per_magnetic_atom": 24}]}, "measured": ["Measured on MgMn2O4 (phase not stated): saturation moment per atom 0.029 μB (4.2 K, approximate)."], "ground_state": {"method": "r²SCAN+U", "program": "dft", "energy_above_hull_meV_per_atom": 39}, "notes_on_the_results": {"notes": ["By their coarse meshes of k-points, the list's energies can be several meV off.", "The crystal lies 39 meV per atom above another structure of this formula, a measured one (COD 1528844) in space group I4_1/amd.", "Spins are opposed in all of the Mn1–Mn2 pairs at 2.94 Å and in all at 3.02 Å. The pairs that O bridges at over 140° are Mn–O–Mn at 4.11 Å (165°) and 4.45 Å (169°), all parallel.", "This is the lowest state found from 18 collinear starts. The list's distances and energies, per Mn, are from rougher runs with fewer k-points, on the structure relaxed from parallel spins. With the two compared states relaxed and with the full k-points, this state lies 9.0 meV per Mn below parallel spins. The list leaves out further states, from +2.3 up.", "The electrons with a U may settle in several states, and this is the lowest that a search found in this cell."]}}